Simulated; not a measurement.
{"formula": "Rb2TiI6", "space_group": "Fm-3m", "property": "orbital make-up of the electronic states", "method": {"name": "r²SCAN+rVV10, with Löwdin's projections of the states", "program": "our DFT code", "known_error": "In our tests on 61 crystals, our DFT code and VASP agreed within 0.05 eV on a centre and 1 point on a share nine times in ten, but another choice of orbitals often changes a share by 10 to 60% of itself, and typically moves a centre by 0.1 eV, or by 0.3 for an early metal's d and 0.7 for a metal's p."}, "notes": ["Our DFT code projects the states on free atoms' orbitals, made orthogonal by Löwdin's method, and our own script averages over energy, so counts and shares are approximate.", "A shell's centre is the mean energy of the middle 80% of its filled states, over all its element's atoms, and its marks are the means around their 10% and 90% points. Its count includes its share of the bonds, so a formally empty shell has one too.", "Energies are from the valence-band top, and states are counted down to −17 eV. A shell may have gaps between its marks, so its centre is a mean and needn't be a level. Weight in a distant band can pull a mark far out, and the centre too.", "The shares of the highest filled and the lowest empty state are means over any states that are degenerate with them. Those within 0.3 eV can differ, since a flatter band nearby can outweigh that state.", "The rest of the states lies in shells that aren't named, such as most elements' outer s, or in no orbital, as between the atoms. Most metals' empty p shells aren't projected on, so their neighbours' counts and shares take in part of that weight.", "These states are calculated without spin–orbit coupling, which would split I 5p and Rb 4p.", "The remaining notes are on the crystal's structure and ground state.", "With spin–orbit coupling a gap in r²SCAN+rVV10 is usually too narrow, so it needn't be nearer the real one than the gap without."], "caution": "The crystal's structure or ground state is in some doubt; see the notes after the results.", "structure": {"cell": {"a": 11.277}, "sites": [["Rb", "8c", 0.25, 0.25, 0.25], ["Ti", "4a", 0, 0, 0], ["I", "24e", 0.244, 0, 0]], "relaxed_in": "r²SCAN+rVV10", "starting_structure": "a calculated one, made by putting other elements into a structure from the Materials Project or the Crystallography Open Database and relaxing it with the learned potential PET-OMat"}, "values": {"filled_shells": {"Rb 4p": {"electrons_per_atom": 6.0, "centre_eV": -10.46, "lower_mark_eV": -10.5, "upper_mark_eV": -10.4}, "Ti 3d": {"electrons_per_atom": 2.6, "centre_eV": -2.44, "lower_mark_eV": null, "upper_mark_eV": -1.5}, "I 5p": {"electrons_per_atom": 5.4, "centre_eV": -1.73, "lower_mark_eV": -3.1, "upper_mark_eV": -0.4}}, "shares_within_0.3_eV_of_the_valence_band_top_percent": {"I 5p": 99, "the rest": 1}, "shares_within_0.3_eV_of_the_conduction_band_bottom_percent": {"Ti 3d": 83, "I 5p": 15, "the rest": 2}, "shares_of_the_highest_filled_state_percent": {"I 5p": 100}, "shares_of_the_lowest_empty_state_percent": {"Ti 3d": 88, "I 5p": 7, "the rest": 5}}, "ground_state": {"method": "r²SCAN+rVV10", "program": "our DFT code", "energy_above_hull_meV_per_atom": 0, "magnetic_order": "none"}, "notes_on_the_results": {"notes": ["Part of Ti 3d lies far down, among the s bands, which pull its lower mark down to −5.1 eV, so that isn't given as a value.", "The highest energy at which Rb 4p holds most of the states is −10.40 eV, and the next band begins 6.10 eV above that.", "The remaining notes are on the crystal's structure and ground state.", "At its size, the gap in r²SCAN+rVV10 is typically 20 to 40% too narrow, by our tests, and can be under half the real one."]}, "run_times": {"this_property": ["Our DFT code, r²SCAN+rVV10 single point with density of states (9 atoms, 5×5×5 k-mesh, 9×9×9 k-mesh for the density of states): 10 s on 16 vCPUs (AMD EPYC)."]}}